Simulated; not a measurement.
{"formula": "KNdS2", "space_group": "R-3m", "property": "quasiparticle band gap", "method": {"name": "G₀W₀ from r²SCAN, without phonons or spin–orbit coupling", "program": "our DFT code", "known_error": "In our tests on six semiconductors with 4f electrons in the core, G₀W₀ from r²SCAN missed the measured optical gap by up to 0.5 eV, either way."}, "notes": ["The 4f electrons of Nd are held in the core, so this is the gap between the other bands, and any 4f level inside it is missed. There is no harder PAW file with that core, so every run has the usual one for Nd.", "Excitons absorb light below this gap: by some tens of meV in a covalent semiconductor, by up to several tenths of an eV in an oxide, and by 1 to 4 eV where molecular ions or separate groups, such as NO₂⁻ or VO₄³⁻, hold them.", "Our DFT code gives the quasiparticle levels, and our own scripts extrapolate them in plane waves and k-points and interpolate them onto a denser mesh of k-points.", "Coordinates of k are in the reciprocal axes of the conventional cell.", "The remaining notes are on the crystal's structure and ground state.", "Nd is calculated as trivalent, with its 4f electrons held in the core, so their moment and levels are left out. Its PAW file is pslibrary's, regenerated with an added f projector that was set by agreement with VASP."], "caution": "The crystal's structure or ground state is in some doubt; see the notes after the results.", "values": {"band_gap_eV": 3.91, "gap_type": "indirect", "valence_top_at": "Γ", "conduction_bottom_at": "zone-boundary point k = (0, 0.5, 1)", "least_direct_gap_eV": 4.41, "least_direct_gap_at": "zone-boundary point k = (0, 0.5, 1)", "numerical_error_eV": 0.07, "quasiparticle_weight_at_valence_top": 0.77, "quasiparticle_weight_at_conduction_bottom": 0.81, "gap_between_the_same_states_in_r²SCAN_eV": 2.57, "gap_between_the_same_states_with_bare_exchange_eV": 9.3}, "structure": {"cell": {"a": 4.17, "c": 21.857}, "sites": [["K", "3a", 0, 0, 0], ["Nd", "3b", 0, 0, 0.5], ["S", "6c", 0, 0, 0.237]], "relaxed_in": "r²SCAN+rVV10", "starting_structure": "a measured one from the Crystallography Open Database"}, "ground_state": {"method": "r²SCAN+rVV10", "program": "our DFT code", "energy_above_hull_meV_per_atom": 0, "band_gap_eV": 2.53, "magnetic_order_without_4f_moments": "none"}, "notes_on_the_results": {"notes": ["G₀W₀ starts from r²SCAN without rVV10, whose gap on this structure is 2.57 eV.", "On 49 k-points, with the screening and the empty bands cut off at 100 eV, G₀W₀'s gap is an unconverged 3.75 eV. Extrapolating the mesh, from 32 and 49 points, changes that by 0.00 eV. Extrapolating the basis, by runs with harder PAW files and cutoffs of up to 400 eV on a coarser mesh, and by a remainder that is fitted to higher cutoffs in small cells, changes it by +0.16 eV. The numerical error is about ±0.07 eV, mostly from the basis.", "The remaining notes are on the crystal's structure and ground state.", "Learned potentials relaxed some other structures of this formula and put them higher, and DFT didn't calculate them, so one may still be lower."]}, "run_times": {"this_property": ["Our DFT code, G₀W₀@r²SCAN quasiparticle energies with their ground state, 6 runs (4 atoms): from 6 s (4 k-points, 265 bands, 100 eV screening cutoff) to 55 s (4 k-points, 2,009 bands, 400 eV screening cutoff) on 4 vCPUs (Intel Xeon), summing to 2.0 min.", "Our DFT code, r²SCAN+rVV10 single point with band energies (4 atoms, 108 k-points, bands at 11 k-points): 10 s on 4 vCPUs (Intel Xeon).", "Together these used 8.8 vCPU-minutes."]}}